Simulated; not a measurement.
{"formula": "Ca2RuAl3", "space_group": "P6_3/mmc", "property": "Bader charges", "method": {"name": "r²SCAN, with Bader's analysis of the density", "program": "our DFT code", "known_error": "In our tests on over 100 crystals, our DFT code's and VASP's mean charges of an element differed by 0.01 e in the median, and by about 0.3 e at most, in perchlorates, where our DFT code's match a calculation with all the electrons."}, "notes": ["A Bader charge is not an oxidation state: in a salt it's usually smaller, and in an alloy it also counts how the atoms share the space.", "Our own script averages the atoms' charges, and gives any maximum of the density on a bond between two like atoms of a non-metal or metalloid to those atoms.", "Electrons between the atoms, as in an electride, count as an atom's unless the density has a maximum there."], "values": {"mean_charges_e": {"Ca": 1.29, "Ru": -3.1, "Al": 0.17}, "mean_basin_volumes_Å3": {"Ca": 13.9, "Ru": 34.5, "Al": 18.8}}, "structure": {"cell": {"a": 5.6, "c": 8.75}, "sites": [["Ca", "4f", "1/3", "2/3", 0.0522], ["Ru", "2a", 0, 0, 0], ["Al", "6h", 0.8422, 0.6844, 0.25]], "relaxed_in": "r²SCAN", "starting_structure": "a calculated one from the Alexandria database"}, "ground_state": {"method": "r²SCAN", "program": "our DFT code", "energy_above_hull_meV_per_atom": 48, "magnetic_order": "none"}, "run_times": {"this_property": ["Our DFT code, r²SCAN single point with Bader charges (12 atoms, 486 k-points): 29 s on 4 vCPUs (AMD EPYC)."]}}